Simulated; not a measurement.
{"formula": "CaZn2P2", "space_group": "P-3m1", "property": "relaxed structure and ground state", "method": {"name": "AM05", "program": "VASP 6.6.1", "in_general": "The crystal is relaxed with density functional theory in VASP, a plane-wave PAW code, using AM05, a GGA functional, with spin. DFT starts from a learned potential's guess (PET-MAD or PET-OMat) where that lies near the starting structure, and from the starting structure too where the guess goes far. A few collinear magnetic orders are tried wherever a moment survives, and the relaxation keeps the starting symmetry unless such an order lowers it. All this is at 0 K, for perfectly ordered crystals, without zero-point energy, spin–orbit coupling, a Hubbard U or long-range dispersion forces. VASP gives the energies, forces and stresses, and our own optimiser moves the atoms and the cell, with the stress corrected for the finite cutoff."}, "structure": {"cell": {"a": 3.986, "c": 6.723}, "sites": [["Ca", "1a", 0, 0, 0], ["Zn", "2d", "1/3", "2/3", 0.3671], ["P", "2d", "1/3", "2/3", 0.7383]], "relaxed_in": "AM05", "starting_structure": "a measured one from the Crystallography Open Database", "before_relaxation": {"space_group": "P-3m1", "cell": {"a": 4.038, "c": 6.836}, "sites": [["Ca", "1a", 0, 0, 0], ["Zn", "2d", "1/3", "2/3", 0.3682], ["P", "2d", "1/3", "2/3", 0.7394]]}}, "values": {"volume_Å3_per_atom": 18.5, "density_g_per_cm3": 4.18, "formation_energy_eV_per_atom": -0.7, "band_gap_eV": 0.75, "least_direct_gap_eV": 1.05, "magnetic_order": "none"}, "measured": ["Measured at an unlisted temperature: a = 4.038 Å and c = 6.836 Å (Zeitschrift für Naturforschung B 32, 753, 1977; COD 7221217). The relaxed volume is 4.2% smaller. In the measured cell, the relaxed fractional coordinates put every atom within 0.01 Å of its measured place."], "notes_on_the_results": {"notes": ["Relaxed CaZn₂P₂: space group P-3m1, 5 atoms in the primitive cell, 18.50 Å³ per atom, 4.18 g/cm³", "Neighbours: Ca has 6 P at 2.90 Å [CaP₆ octahedron, angles 87 to 93°]. Zn has 4 P (3 at 2.41 and 1 at 2.50 Å) and 3 Zn at 2.91 Å [ZnP₄ tetrahedron]. P has 4 Zn (3 at 2.41 and 1 at 2.50 Å) and 3 Ca at 2.90 Å. The shortest Ca–Zn distance is 3.37 Å and Ca–Ca 3.99 Å.", "Formation energy: −0.700 eV per atom, from fcc Ca (space group Fm-3m), hcp Zn (space group P6_3/mmc) and black P (space group Cmce; measured enthalpies usually start from red P or else from white P, which lies higher).", "Magnetism: no moments survive from a start with parallel spins.", "Band gap (AM05): 0.75 eV, indirect, from Γ to M. The least direct gap is 1.05 eV, at Γ."]}, "run_times": {"this_calculation": ["VASP, AM05 single point, 3 runs (5 atoms): from 13 s (288 k-points) to 20 s (243 k-points) on 16 vCPUs (Intel Xeon), summing to 51 s.", "The learned potential PET-OMat, finite-difference Hessian to precondition DFT's relaxation (5 atoms): 10 s on 4 vCPUs (Intel Xeon).", "VASP, AM05 relaxation (5 atoms, 144 k-points, 3 steps): 72 s on 16 vCPUs (AMD EPYC).", "VASP, AM05 single point with band energies (5 atoms, 243 k-points, bands at 171 k-points): 37 s on 16 vCPUs (AMD EPYC).", "Together these used 43 vCPU-minutes."]}}